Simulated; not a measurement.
{"formula": "C28H32Cl2MnN8O2", "space_group": "P-1", "property": "magnetocrystalline anisotropy and orbital moments", "method": {"name": "r²SCAN with spin–orbit coupling, in the projected form, by second variation", "program": "dft", "known_error": "On insulators with first-row d³ or high-spin d⁵ ions in our tests, it missed the measured anisotropy by up to 0.35 meV per magnetic atom. On eight of those in the DFT code, second variation missed by up to 0.13 meV, which was half of that crystal's measured value, and gave the wrong sign for one with a tiny anisotropy. r²SCAN has no unique form for spins that can tilt. On 60 random magnets with small cells, in the DFT code but with older PAW data and coarser k-meshes, the spin–orbit part in its multicollinear form, which we trust less, differed from the projected form's by a median of 21%, and had the other sign for 6. In the projected form, second variation came within 10% of self-consistent runs for 56 of the 58 of those that had both."}, "notes": ["These values belong to the calculated collinear order, which may well not be the real one, and another order would have others.", "The anisotropy is for 0 K, and includes the dipolar energy.", "The remaining notes are on the crystal's structure and ground state.", "Without a U, the gap in r²SCAN+rVV10 of a compound with moments on an open d shell can be several times too narrow.", "r²SCAN+rVV10 can choose the wrong magnetic order, or give one to a crystal that really has none."], "caution": "Some of these results are doubtful; see the notes after them.", "structure": {"cell": {"a": 8.609, "b": 9.056, "c": 9.63, "alpha": 91.81, "beta": 71.74, "gamma": 96.16}, "sites": [["N", "2i", 0.0592, 0.7672, 0.9505], ["N", "2i", 0.1158, 0.0559, 0.764], ["N", "2i", 0.1404, 0.1322, 0.5422], ["N", "2i", 0.205, 0.5815, 0.8597], ["H", "2i", -0.043, 0.5366, 0.2447], ["H", "2i", -0.0248, 0.8612, 0.6188], ["H", "2i", 0.0434, 0.7925, 0.2694], ["H", "2i", 0.1432, 0.3041, 0.1275], ["H", "2i", 0.2308, 0.2183, 0.3331], ["H", "2i", 0.1957, 0.7248, 0.4199], ["H", "2i", 0.2842, -0.0073, 0.0974], ["H", "2i", 0.2954, 0.3752, 0.8504], ["H", "2i", 0.2934, 0.7534, 0.9828], ["H", "2i", 0.2881, 0.4796, 0.3534], ["H", "2i", 0.3414, 0.0907, 0.9603], ["H", "2i", 0.3089, 0.9141, 0.7005], ["H", "2i", 0.3353, 0.0045, 0.42], ["H", "2i", 0.4278, 0.5304, 0.8725], ["H", "2i", 0.4433, 0.7329, 0.6377], ["H", "2i", 0.4218, 0.2584, 0.6294], ["Mn", "1a", 0, 0, 0], ["C", "2i", 0.0641, 0.5571, 0.821], ["C", "2i", 0.0583, 0.1418, 0.6864], ["C", "2i", 0.0546, 0.3593, 0.4625], ["C", "2i", 0.0253, 0.3274, 0.1216], ["C", "2i", 0.1135, 0.209, 0.4205], ["C", "2i", 0.1085, 0.6273, 0.4557], ["C", "2i", 0.1615, 0.4878, 0.418], ["C", "2i", 0.1983, 0.709, 0.9369], ["C", "2i", 0.2395, -0.0115, 0.6649], ["C", "2i", 0.2561, 0.0341, 0.5264], ["C", "2i", 0.3409, 0.4894, 0.8146], ["C", "2i", 0.4215, 0.4949, 0.6512], ["C", "2i", 0.4677, 0.6303, 0.5773], ["C", "2i", 0.4542, 0.3642, 0.5725], ["O", "2i", 0.2413, 0.0568, 1.0403], ["Cl", "2i", 0.4176, 0.8522, 0.1817]], "relaxed_in": "r²SCAN+rVV10", "starting_structure": "a measured one from the Crystallography Open Database"}, "values": {"anisotropy_constant_MJ_per_m3": 0.0035, "anisotropy_energy_meV_per_magnetic_atom": 0.016, "easy_axis": "[0.36 1 −0.99]", "hard_axis": "[1 0.66 0.55]", "direction_is_clear_of_the_known_error": false, "spin_magnetisation_T": 0.08}, "ground_state": {"method": "r²SCAN+rVV10", "program": "dft", "energy_above_hull_meV_per_atom": 181, "magnetic_order": "ferromagnetic", "kind_of_order_is_decided_in_this_method": false}, "notes_on_the_results": {"notes": ["Spin–orbit coupling is added to the collinear state by second variation. In r²SCAN the spin moments within atomic spheres are Mn 4.27 μB. Without spin–orbit coupling, and on a rough k-mesh, the gap is about 2.3 eV.", "The easiest direction comes out as [0.36 1 −0.99]. Spins along [1 −0.66 −0.72] cost 0.0156 meV per magnetic atom more, and along [1 0.66 0.55], the hardest, 0.0274. The barrier between the first two is K = 0.0035 MJ/m³. K is less than semilocal functionals usually miss by in an insulator, so which direction is easier isn't settled.", "In meV per magnetic atom, the energy along [1 −0.66 −0.72] less that along [0.36 1 −0.99] is made of +0.0160 from spin–orbit coupling in second variation and −0.0005 from the dipolar fields between the atoms (without a sample's shape). Half the change in each element's spin–orbit energy is N +0.0009, H +0.0000, Mn +0.0105, C +0.0006, O +0.0043, Cl −0.0003. That splits what two elements cause together equally between them, and would add up to the first part if second order were exact.", "Orbital moments projected on orthogonalised (Löwdin) atomic orbitals are all under 0.002 μB.", "The anisotropy field 2|K|/M would be 0.107 T and the hardness 0.81, but no field, magnetic hardness or energy product is given as a value, since K's sign isn't settled.", "The dipolar part is summed over the spin density of the run without spin–orbit coupling. It leaves out each atom's field on itself, taking an atom to be all the points that lie nearest to it. With touching spheres as the atoms, it would be −0.0003 meV per magnetic atom, in place of −0.0005.", "In its projected form, r²SCAN sees the spin density only along the direction that is being tested, so a tilt of the spins away from that direction has no exchange field.", "The finest k-mesh has 144 points, with a smearing of 0.05 eV. The directions are compared by their free energies at that smearing. The PAW data and the cutoff, of 594 eV, are the defaults of the DFT code.", "The remaining notes are on the crystal's structure and ground state.", "The crystal's relaxation moved far from the starting structure.", "Its volume ends 11% smaller and its cell's c ends 10% shorter than in the measured structure from which it began. The calculation leaves out thermal and zero-point expansion.", "The magnetic order is undecided, since the lowest states are too close to rank with confidence. The spins lie 8.6 Å or more apart and hardly couple, so they would be paramagnetic at all but the lowest temperatures."]}, "run_times": {"this_property": ["r²SCAN single point (73 atoms, 18 k-points, spin-polarised): 68 s on 8 vCPUs (Intel Xeon).", "NumPy and SciPy, dipolar sum over the spin density: 2.1 min on 8 vCPUs (Intel Xeon).", "r²SCAN single point with force-theorem magnetic anisotropy, continued from the converged state, 2 runs (73 atoms, 18 k-points, spin-polarised): 1.8 min and 15 min (144-point k-mesh for the non-self-consistent bands) on 8 vCPUs (Intel Xeon).", "Together these used 2.7 vCPU-hours."]}}